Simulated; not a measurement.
{"formula": "InCrCl6", "space_group": "C2", "property": "band gap", "method": {"name": "HSE06, without phonons or spin–orbit coupling", "program": "dft", "known_error": "In our tests on 44 magnetic insulators of 3d metals, HSE06 missed the measured gap, mostly an edge of absorption, by 0.7 eV on average, and was usually too wide."}, "notes": ["Whether the gap is direct is judged in the zone of the magnetic cell, which is twice as large as the crystal's primitive cell and folds its bands.", "Excitations within a partly filled d shell can absorb light far below this gap.", "HSE06 with spin–orbit coupling isn't set up here for magnets.", "Spin–orbit coupling, which is left out, may change this gap.", "The remaining notes are on the crystal's structure and ground state.", "r²SCAN+U+rVV10 can choose the wrong magnetic order, or give one to a crystal that really has none."], "values": {"band_gap_eV": 4.2, "gap_type": "indirect", "least_direct_gap_eV": 4.26, "band_gap_with_spin_orbit_eV": null, "sizes_of_the_largest_moments_within_atomic_spheres_μB": {"Cr": 2.77}}, "structure": {"cell": {"a": 6.217, "b": 10.75, "c": 6.172, "beta": 109.23}, "sites": [["In", "2a", 0, 0, 0], ["Cr", "2a", 0, 0.6671, 0], ["Cl", "4c", 0.2234, 0.8236, 0.2393], ["Cl", "4c", 0.2325, 0.663, 0.7657], ["Cl", "4c", 0.2379, 0.5148, 0.2372]], "relaxed_in": "r²SCAN+U+rVV10 (U = 1 eV on Cr)", "starting_structure": "a calculated one from the Open Quantum Materials Database"}, "ground_state": {"method": "r²SCAN+U+rVV10", "program": "dft", "energy_above_hull_meV_per_atom": 7, "band_gap_eV": 3.01, "magnetic_order": "antiferromagnetic"}, "run_times": {"this_property": ["HSE06 single point with band energies (16 atoms, 18 k-points, bands at 8 k-points, spin-polarised): 67 s on 16 vCPUs (AMD EPYC)."]}}